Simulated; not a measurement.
{"formula": "Ag2BeSnS4", "space_group": "I-42m", "property": "Seebeck coefficient against doping and temperature", "of": {"carriers": "holes"}, "method": {"name": "Boltzmann equation at a constant relaxation time, on r²SCAN's bands with spin–orbit coupling", "program": "The DFT code and BoltzTraP2 26.3.1", "known_error": "In our tests on 18 doped crystals with gaps under 1 eV in r²SCAN, it missed 76 measured coefficients by 24 μV/K in the median, and nine in ten by under 100."}, "notes": ["BoltzTraP2 interpolated the bands from 123 k-points that symmetry leaves distinct, and misses further points near the edges by about 1 meV.", "Each mass is that of one parabolic band with as many holes and the same conductivity or Seebeck coefficient. Those are of the holes alone, and count the undoped crystal's own among them.", "The values without an axis are for grains of all orientations side by side.", "While one sign of carrier conducts, the coefficient depends on how the relaxation time changes with energy, and not on its length. The second set of values has scattering in proportion to the density of states, which in doped crystals missed measurements by more, nearly always falling short, and sometimes had the wrong sign.", "Doping only moves the Fermi level in the static crystal's bands, which is crude at 10²¹ per cm³. Phonon drag and polarons are left out, and whether the crystal can be so doped or so heated isn't calculated.", "The remaining notes are on the crystal's structure and ground state.", "r²SCAN puts Cu's and Ag's filled d levels too high, so such a compound's gap is typically 0.6 to 1.1 eV too narrow, and can close."], "caution": "Some of these results are doubtful; see the notes after them.", "structure": {"cell": {"a": 5.25, "c": 12.269}, "sites": [["Ag", "4d", 0, 0.5, 0.25], ["Be", "2a", 0, 0, 0], ["Sn", "2b", 0, 0, 0.5], ["S", "8i", 0.2258, 0.2258, 0.108]], "relaxed_in": "r²SCAN", "starting_structure": "a calculated one, made by putting other elements into a structure from the Materials Project or the Crystallography Open Database and relaxing it with the learned potential PET-OMat"}, "values": {"net_doping_per_cm3": [1e+18, 1e+19, 1e+20, 1e+21], "seebeck_coefficient_microvolt_per_K": {"300 K": [599, 403, 221, 88], "600 K": [710, 518, 323, 147], "900 K": [-44, 536, 375, 187]}, "seebeck_coefficient_with_scattering_by_density_of_states_microvolt_per_K": {"300 K": [482, 289, 125, 31], "600 K": [450, 416, 228, 77], "900 K": [-453, -96, 283, 123]}, "seebeck_coefficient_by_axis_microvolt_per_K": {"a": {"300 K": [610, 414, 233, 94], "600 K": [719, 528, 333, 153], "900 K": [-94, 537, 382, 193]}, "c": {"300 K": [583, 387, 202, 73], "600 K": [692, 497, 303, 133], "900 K": [123, 534, 358, 173]}}, "conductivity_over_relaxation_time_1e18_per_ohm_m_s": {"300 K": [0.028, 0.27, 2.6, 21], "600 K": [0.021, 0.21, 2.0, 17], "900 K": [0.057, 0.17, 1.6, 14]}, "conductivity_over_relaxation_time_by_axis_1e18_per_ohm_m_s": {"a": {"300 K": [0.025, 0.25, 2.4, 21], "600 K": [0.021, 0.21, 2.0, 18], "900 K": [0.066, 0.18, 1.7, 15]}, "c": {"300 K": [0.033, 0.33, 3.0, 19], "600 K": [0.021, 0.21, 2.0, 16], "900 K": [0.04, 0.16, 1.5, 13]}}, "undoped_seebeck_coefficient_microvolt_per_K": {"600 K": -429, "900 K": -306}, "undoped_seebeck_coefficient_with_scattering_by_density_of_states_microvolt_per_K": {"600 K": -638, "900 K": -412}, "undoped_seebeck_coefficient_by_axis_microvolt_per_K": {"a": {"600 K": -473, "900 K": -334}, "c": {"600 K": -267, "900 K": -193}}, "undoped_conductivity_over_relaxation_time_1e18_per_ohm_m_s": {"600 K": 0.0033, "900 K": 0.078}, "undoped_conductivity_over_relaxation_time_by_axis_1e18_per_ohm_m_s": {"a": {"600 K": 0.0039, "900 K": 0.093}, "c": {"600 K": 0.0021, "900 K": 0.047}}, "undoped_carriers_of_each_sign_per_cm3": {"600 K": 2.5e+16, "900 K": 7.2e+17}, "fermi_level_below_the_valence_band_top_eV": {"300 K": [-0.1, -0.04, 0.03, 0.13], "600 K": [-0.29, -0.17, -0.04, 0.1], "900 K": [-0.47, -0.32, -0.14, 0.06]}, "conductivity_mass_in_electron_masses": {"300 K": [1.0, 1.0, 1.1, 1.4], "600 K": [1.3, 1.3, 1.4, 1.6], "900 K": [1.7, 1.7, 1.7, 2.0]}, "seebeck_mass_in_electron_masses": {"300 K": [2.3, 2.3, 2.5, 3.1], "600 K": [2.8, 2.8, 2.8, 3.0], "900 K": [2.9, 2.9, 2.9, 2.9]}, "highest_power_factor_over_relaxation_time_1e10_W_per_m_K2_s": {"300 K": 18, "600 K": 38, "900 K": 51}, "doping_at_that_power_factor_per_cm3": {"300 K": 5e+20, "600 K": 8e+20, "900 K": 1e+21}, "seebeck_coefficient_at_that_power_factor_microvolt_per_K": {"300 K": 123, "600 K": 161, "900 K": 187}, "gap_of_these_bands_eV": 0.78}, "ground_state": {"method": "r²SCAN", "program": "dft", "energy_above_hull_meV_per_atom": 36, "magnetic_order": "none"}, "notes_on_the_results": {"notes": ["The undoped crystal's own electrons and holes change the coefficient by 10 μV/K or more up to 10¹⁹ per cm³ at 900 K, and the second set's often at heavier doping and lower temperature too. Those values, of which some even have their sign reversed, hang on the gap, and on giving electrons and holes the same relaxation time. r²SCAN usually makes a gap too narrow. HSE06 gives these bands a gap of 1.45 eV.", "The bands have a gap of 0.78 eV, against a gap of 0.79 eV without spin–orbit coupling.", "Within 0.3 eV of their top, the valence bands have maxima at Γ (one valley), at Γ (one valley, 0.03 eV lower) and at the zone-boundary point k = (0.5, 0.5, 0) (one valley, 0.09 eV lower). Here k is in the reciprocal axes of the conventional cell. Valleys with a barrier of under 15 meV between them count as one.", "The undoped values hang on the gap, and the coefficient above all on the assumption that electrons and holes have the same relaxation time. At 600 K they hold only for a perfect crystal, since a real one's defects can outnumber so few carriers. At 300 K the gap is too wide for the sums to give them.", "The highest power factor is sought among the dopings of 10¹⁷ to 10²¹ per cm³ that give the coefficient the carriers' own sign, and leave the Fermi level within 0.5 eV of the gap. At 900 K it is still rising at one of those limits."]}, "run_times": {"this_property": ["r²SCAN+SOC single point with band energies, 3 runs (8 atoms, 147 k-points): from 10 s (bands at 30 k-points) to 18 s (bands at 82 k-points) on 16 vCPUs (AMD EPYC), summing to 39 s.", "r²SCAN+SOC single point with band energies (8 atoms, 147 k-points, bands at 3 k-points): 19 s on 4 vCPUs (AMD EPYC).", "BoltzTraP2, band interpolation and Boltzmann transport (8 atoms, 8 bands, 123 irreducible k-points): 10 s on 4 vCPUs (AMD EPYC).", "BoltzTraP2, band interpolation and search for valleys (8 atoms, 8 bands, 123 irreducible k-points): 9 s on 4 vCPUs (AMD EPYC).", "Together these used 13 vCPU-minutes."]}}